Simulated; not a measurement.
{"formula": "SrCoAs2O7", "space_group": "P2_1/c", "property": "phonon spectrum", "method": {"name": "harmonic phonons by finite displacements in r²SCAN+U", "program": "The DFT code for the forces and phonopy 4.13 for the interpolation, with our own scripts for the force constants and sums", "known_error": "In our tests of r²SCAN on magnetic insulators, mostly with a U, the highest optical frequency at Γ, without any longitudinal shift, was typically 1% from the measured one and at worst 35% (17 crystals), and the entropy, which lacks the spins' part, up to 22% too low (4)."}, "notes": ["The force constants are from frozen waves at 8 distinct wavevectors, on a superlattice that is at least 11 Å across.", "The LO–TO splitting is from Born charges and ε∞ found by perturbation theory with PBEsol+U, on the crystal as relaxed in PBEsol+U, with a U of 3.32 eV on Co, so the longitudinal modes and the highest frequency are less sure than the rest.", "The optical frequencies at Γ are without the shift of the longitudinal modes.", "The sums over the modes are given whether or not the crystal survives to each temperature, and leave out anharmonicity, thermal expansion and the spins' part.", "An instability between the calculated wavevectors could be missed, as could a weak one to a uniform strain.", "The Debye temperature is that of a Debye spectrum with the same mean frequency, and can lie far from the usual one, which rests on the sound waves.", "The dispersion's lines are in the reciprocal axes of the conventional cell, and run from Γ up to the wave that doubles the primitive cell. A point with * is interpolated, which is least sure for the lowest branches, and can make a real mode imaginary. At ζ = 0 the longitudinal modes have their shift for that direction. Only the lowest and the highest modes are listed, and … stands for the rest.", "Wavevectors q are in the reciprocal axes of the conventional cell.", "The remaining notes are on the crystal's structure and ground state.", "In our tests on oxides, the gap in r²SCAN with a U missed measured ones by 0.5 eV on average, and was about as often too wide as too narrow.", "r²SCAN+U can choose the wrong magnetic order, or give one to a crystal that really has none."], "caution": "The crystal's structure or ground state is in some doubt; see the notes after the results.", "values": {"has_imaginary_modes": false, "highest_frequency_cm-1": 926, "optical_frequencies_at_gamma_cm-1": [52, 67, 75, 78, 82, 89, 90, 90, 99, 99, 100, 100, 106, 110, 111, 112, 119, 119, 122, 123, 129, 130, 132, 136, 138, 141, 145, 145, 151, 153, 154, 156, 161, 162, 163, 172, 181, 182, 186, 193, 204, 204, 206, 212, 214, 223, 227, 235, 237, 244, 245, 251, 257, 260, 260, 263, 266, 271, 275, 275, 278, 280, 292, 292, 293, 296, 305, 317, 318, 333, 338, 353, 354, 363, 373, 377, 384, 387, 392, 394, 400, 408, 408, 419, 419, 433, 441, 446, 453, 455, 457, 462, 463, 466, 472, 484, 491, 569, 577, 590, 590, 765, 767, 775, 779, 803, 806, 815, 816, 820, 822, 827, 831, 832, 845, 848, 849, 864, 872, 872, 875, 879, 879, 880, 890, 891, 896, 900, 901], "highest_longitudinal_frequency_at_gamma_cm-1": 923, "frequencies_at_zone_boundary_cm-1": {"q = (0, 0, 1/2)": [32, 32, 38, 38, 55, 55, 85, 85, 89, 89, 94, 94, 97, 97, 108, 108, 109, 109, 116, 116, 121, 121, 124, 124, 134, 134, 141, 141, 145, 145, 147, 147, 153, 153, 157, 157, 170, 170, 181, 181, 183, 183, 196, 196, 209, 209, 214, 214, 225, 225, 237, 237, 243, 243, 257, 257, 258, 258, 267, 267, 272, 272, 276, 276, 287, 287, 294, 294, 301, 301, 318, 318, 337, 337, 354, 354, 374, 374, 384, 384, 392, 392, 398, 398, 408, 408, 422, 422, 442, 442, 451, 451, 459, 459, 465, 465, 468, 468, 488, 488, 578, 578, 590, 590, 769, 769, 782, 782, 804, 804, 816, 816, 821, 821, 832, 832, 843, 843, 858, 858, 872, 872, 873, 873, 879, 879, 890, 890, 894, 894, 901, 901], "q = (0, 1/2, 0)": [45, 45, 58, 58, 67, 67, 79, 79, 86, 86, 94, 94, 99, 99, 110, 110, 114, 114, 114, 114, 123, 123, 126, 126, 132, 132, 137, 137, 142, 142, 148, 148, 153, 153, 159, 159, 161, 161, 162, 162, 179, 179, 188, 188, 210, 210, 222, 222, 230, 230, 238, 238, 249, 249, 252, 252, 262, 262, 264, 264, 273, 273, 279, 279, 284, 284, 293, 293, 294, 294, 308, 308, 339, 339, 363, 363, 373, 373, 379, 379, 395, 395, 412, 412, 416, 416, 418, 418, 443, 443, 452, 452, 458, 458, 462, 462, 474, 474, 481, 481, 578, 578, 591, 591, 763, 763, 792, 792, 805, 805, 817, 817, 822, 822, 826, 826, 841, 841, 854, 854, 870, 870, 877, 877, 880, 880, 882, 882, 902, 902, 910, 910], "q = (0, 1/2, 1/2)": [52, 52, 63, 63, 67, 67, 73, 73, 81, 81, 100, 100, 102, 102, 109, 109, 111, 111, 112, 112, 118, 118, 124, 124, 135, 135, 136, 136, 143, 143, 146, 146, 152, 152, 161, 161, 163, 163, 163, 163, 185, 185, 188, 188, 207, 207, 215, 215, 236, 236, 240, 240, 247, 247, 251, 251, 260, 260, 269, 269, 271, 271, 280, 280, 286, 286, 290, 290, 298, 298, 306, 306, 339, 339, 364, 364, 374, 374, 376, 376, 395, 395, 413, 413, 416, 416, 416, 416, 444, 444, 450, 450, 458, 458, 462, 462, 472, 472, 484, 484, 578, 578, 591, 591, 764, 764, 790, 790, 805, 805, 816, 816, 822, 822, 826, 826, 846, 846, 850, 850, 872, 872, 877, 877, 879, 879, 882, 882, 902, 902, 908, 908], "q = (1/2, 0, 0)": [63, 66, 71, 72, 78, 82, 84, 84, 88, 95, 97, 98, 102, 102, 106, 108, 110, 112, 117, 120, 120, 122, 129, 134, 136, 140, 141, 145, 149, 149, 149, 150, 157, 164, 165, 168, 169, 173, 174, 177, 180, 181, 191, 194, 195, 198, 209, 209, 212, 223, 224, 230, 237, 239, 242, 250, 258, 260, 263, 266, 275, 276, 276, 280, 283, 284, 294, 295, 301, 305, 310, 314, 330, 338, 348, 357, 371, 374, 376, 380, 384, 393, 393, 399, 414, 427, 428, 432, 434, 438, 438, 449, 451, 461, 465, 468, 475, 484, 485, 496, 575, 578, 581, 584, 760, 765, 766, 768, 811, 813, 819, 821, 831, 832, 832, 834, 836, 841, 844, 852, 863, 863, 872, 873, 876, 877, 894, 894, 902, 906, 923, 926], "q = (1/2, 0, 1/2)": [67, 67, 69, 69, 81, 81, 87, 87, 91, 91, 96, 96, 103, 103, 106, 106, 112, 112, 116, 116, 119, 119, 133, 133, 140, 140, 142, 142, 148, 148, 152, 152, 158, 158, 161, 161, 172, 172, 176, 176, 188, 188, 193, 193, 196, 196, 204, 204, 219, 219, 227, 227, 239, 239, 246, 246, 258, 258, 268, 268, 270, 270, 280, 280, 286, 286, 294, 294, 303, 303, 312, 312, 334, 334, 353, 353, 374, 374, 376, 376, 390, 390, 393, 393, 424, 424, 429, 429, 434, 434, 444, 444, 456, 456, 470, 470, 474, 474, 494, 494, 576, 576, 583, 583, 763, 763, 767, 767, 812, 812, 819, 819, 832, 832, 833, 833, 839, 839, 848, 848, 862, 862, 873, 873, 877, 877, 895, 895, 903, 903, 925, 925], "q = (1/2, 1/2, 0)": [72, 72, 74, 74, 86, 86, 88, 88, 91, 91, 96, 96, 105, 105, 107, 107, 111, 111, 121, 121, 122, 122, 127, 127, 135, 135, 140, 140, 144, 144, 152, 152, 155, 155, 161, 161, 163, 163, 177, 177, 184, 184, 196, 196, 198, 198, 202, 202, 226, 226, 231, 231, 243, 243, 252, 252, 257, 257, 262, 262, 266, 266, 273, 273, 280, 280, 289, 289, 306, 306, 310, 310, 333, 333, 362, 362, 371, 371, 384, 384, 392, 392, 401, 401, 420, 420, 429, 429, 432, 432, 453, 453, 458, 458, 464, 464, 474, 474, 485, 485, 579, 579, 582, 582, 762, 762, 769, 769, 812, 812, 819, 819, 831, 831, 835, 835, 840, 840, 843, 843, 872, 872, 873, 873, 883, 883, 888, 888, 910, 910, 916, 916], "q = (1/2, 1/2, 1/2)": [73, 73, 75, 75, 85, 85, 89, 89, 89, 89, 99, 99, 106, 106, 106, 106, 117, 117, 117, 117, 122, 122, 122, 122, 135, 135, 142, 142, 145, 145, 153, 153, 153, 153, 161, 161, 165, 165, 177, 177, 185, 185, 190, 190, 201, 201, 204, 204, 227, 227, 231, 231, 242, 242, 252, 252, 258, 258, 259, 259, 267, 267, 272, 272, 282, 282, 290, 290, 306, 306, 308, 308, 335, 335, 358, 358, 377, 377, 381, 381, 394, 394, 399, 399, 421, 421, 430, 430, 430, 430, 452, 452, 461, 461, 462, 462, 474, 474, 484, 484, 579, 579, 582, 582, 764, 764, 768, 768, 812, 812, 819, 819, 832, 832, 834, 834, 841, 841, 842, 842, 872, 872, 872, 872, 883, 883, 887, 887, 910, 910, 916, 916]}, "dispersion_cm-1": {"(ζ, 0, 0)": {"ζ = 0": [0, 0, 0, 52, 67, 75, 78, 82, 89, 90, 91, 99, 99, 100, 100, 106, 110, 111, "…", 891, 896, 897, 901, 918], "ζ = 1/4*": [42, 50, 60, 62, 69, 78, 79, 88, 91, 95, 96, 100, 102, 104, 105, "…", 893, 899, 901, 914, 923], "ζ = 1/2": [63, 66, 71, 72, 79, 82, 84, 84, 88, 95, 97, 98, 102, 103, 106, "…", 894, 902, 906, 923, 926]}, "(0, ζ, 0)": {"ζ = 0": [0, 0, 0, 52, 67, 75, 78, 82, 89, 90, 93, 99, 100, 100, 101, 106, 110, 111, "…", 891, 894, 900, 901, 914], "ζ = 1/4*": [23, 31, 46, 58, 65, 72, 74, 80, 85, 91, 93, 98, 100, 103, 108, "…", 885, 899, 901, 904, 913], "ζ = 1/2": [45, 45, 58, 58, 67, 67, 79, 79, 86, 86, 94, 94, 99, 99, 110, 110, 114, 114, 114, 114, 123, 123, 126, 126, 132, 132, 137, 137, 142, 142, "…", 877, 877, 880, 880, 882, 882, 902, 902, 910, 910]}, "(0, 0, ζ)": {"ζ = 0": [0, 0, 0, 52, 67, 75, 78, 82, 89, 90, 91, 99, 100, 100, 100, 106, 110, 112, "…", 890, 891, 896, 901, 901], "ζ = 1/4*": [16, 19, 28, 46, 56, 78, 78, 84, 86, 90, 93, 95, 99, 99, 102, "…", 890, 891, 896, 901, 901], "ζ = 1/2": [32, 32, 38, 38, 55, 55, 85, 85, 89, 89, 94, 94, 97, 97, 108, 108, 109, 109, 116, 116, 121, 121, 124, 124, 134, 134, 141, 141, 145, 145, "…", 873, 873, 879, 879, 890, 890, 894, 894, 901, 901]}}, "density_of_states": {"bin_width_cm-1": 50, "percent_of_modes": [1, 8, 15, 10, 8, 11, 4, 7, 6, 7, 0, 3, 0, 0, 0, 3, 8, 7, 3]}, "mean_frequency_cm-1": 382, "mean_frequency_by_element_cm-1": {"Sr": 126, "Co": 200, "As": 327, "O": 461}, "debye_temperature_of_the_mean_frequency_K": 733, "widest_gap_cm-1": 169, "branch_groups": [{"branches": 72, "range_cm-1": [0, 319], "kinetic_energy_percent": {"O": 46, "As": 22, "Sr": 17, "Co": 15}}, {"branches": 2, "range_cm-1": [330, 340], "kinetic_energy_percent": {"O": 83, "As": 14}}, {"branches": 26, "range_cm-1": [348, 502], "kinetic_energy_percent": {"O": 84, "As": 12}}, {"branches": 4, "range_cm-1": [569, 591], "kinetic_energy_percent": {"O": 78, "As": 22}}, {"branches": 28, "range_cm-1": [760, 926], "kinetic_energy_percent": {"O": 86, "As": 14}}], "zero_point_energy_meV_per_atom": 71.1, "vibrational_free_energy_meV_per_atom": {"50 K": 71, "100 K": 69, "200 K": 59, "298 K": 41, "600 K": -49, "1000 K": -222}, "vibrational_entropy_J_per_K_mol_atoms": {"50 K": 1.6, "100 K": 5.8, "200 K": 14.0, "298 K": 20.7, "600 K": 35.3, "1000 K": 47.3}, "isochoric_heat_capacity_J_per_K_mol_atoms": {"50 K": 3.6, "100 K": 8.8, "200 K": 15.0, "298 K": 18.5, "600 K": 22.7, "1000 K": 24.0}, "isochoric_specific_heat_at_298_K_J_per_g_K": 0.497, "mean_on_site_force_constant_N_per_m": {"Sr": 98, "Co": 176, "As": 785, "O": 269}, "rms_displacement_along_one_axis_at_298_K_Å": {"Sr": 0.093, "Co": 0.087, "As": 0.077, "O": 0.102}, "rms_displacement_along_one_axis_at_0_K_Å": {"Sr": 0.042, "Co": 0.043, "As": 0.036, "O": 0.06}, "rms_displacement_by_axis_at_298_K_Å": {"Sr": {"a": 0.083, "b": 0.095, "c": 0.096}, "Co": {"a": 0.088, "b": 0.083, "c": 0.083}, "As": {"a": 0.074, "b": 0.079, "c": 0.076}, "O": {"a": 0.102, "b": 0.102, "c": 0.1}}}, "structure": {"cell": {"a": 5.54, "b": 8.386, "c": 14.119, "beta": 112.02}, "sites": [["Sr", "4e", 0.0101, 0.1708, 0.22], ["Co", "4e", 0.276, 0.6424, 0.6073], ["As", "4e", 0.3388, 0.1961, 0.0144], ["As", "4e", 0.4183, 0.0241, 0.6636], ["O", "4e", 0.0977, 0.1746, 0.9003], ["O", "4e", 0.1757, 0.0472, 0.7041], ["O", "4e", 0.2724, 0.0996, 0.1068], ["O", "4e", 0.3068, 0.6182, 0.7646], ["O", "4e", 0.3175, 0.1001, 0.5388], ["O", "4e", 0.3544, 0.6558, 0.4746], ["O", "4e", 0.501, 0.6651, 0.1539]], "relaxed_in": "r²SCAN+U (U = 2.3 eV on Co)", "starting_structure": "a measured one from the Crystallography Open Database"}, "ground_state": {"method": "r²SCAN+U", "program": "dft", "energy_above_hull_meV_per_atom": 0, "magnetic_order": "antiferromagnetic", "kind_of_order_is_decided_in_this_method": false}, "notes_on_the_results": {"notes": ["The zone's boundary is listed only where a wave doubles the cell. The softest mode there has 36% of its kinetic energy on As, 26% on O, 25% on Sr and 13% on Co, and moves the atoms mostly along b.", "The forces are those of its calculated antiferromagnetic order at 0 K.", "The remaining notes are on the crystal's structure and ground state.", "The magnetic order is undecided, since the lowest states are too close to rank with confidence.", "The gap depends on the order: in r²SCAN+U and on the same k-points, another state, with a net moment of 1.5 μB per formula unit, has a gap that is 0.07 eV narrower."]}, "run_times": {"this_property": ["r²SCAN+U single point, 301 runs (spin-polarised): from 41 s (44 atoms, 32 k-points) to 9.4 min (88 atoms, 16 k-points) on 16 vCPUs, summing to 19 h.", "PBEsol+U single point, 3 runs (44 atoms, spin-polarised): from 27 s (16 k-points) to 59 s (60 k-points) on 16 vCPUs (AMD EPYC), summing to 1.9 min.", "PBEsol+U search for the lowest filling of the orbitals (44 atoms, 6 k-points, spin-polarised, light settings): 2.0 min on 16 vCPUs (AMD EPYC).", "PBEsol+U relaxation (44 atoms, 16 k-points, spin-polarised, 6 steps): 39 s on 16 vCPUs (AMD EPYC).", "PBEsol+U single point with band energies, 2 runs (44 atoms, 60 k-points, spin-polarised): 44 s (bands at 5 k-points) and 2.0 min (bands at 53 k-points) on 16 vCPUs (AMD EPYC).", "PBEsol+U DFPT permittivity and Born charges with their ground state (44 atoms, 30 k-points, further k-points of its own for the field's response, spin-polarised): 23 min on 16 vCPUs (Intel Xeon).", "phonopy, phonon spectrum and thermal properties from given force constants (44 atoms): 15 s on 4 vCPUs (AMD EPYC).", "phonopy, phonon density of states from given force constants (44 atoms): 6 s on 4 vCPUs (AMD EPYC).", "phonopy, phonon dispersion from given force constants (44 atoms): 2 s on 4 vCPUs (AMD EPYC).", "Together these used 310 vCPU-hours."]}}